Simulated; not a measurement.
{"formula": "PdTi6N4", "space_group": "Cmcm", "property": "optical response and colour of a metal", "method": {"name": "r²SCAN", "program": "dft", "known_error": "In our tests on 21 metals, its reflectance near 633 nm missed the measured one by 4 percentage points in the median, but by 19 to 28 in copper, TiN and AuAl₂, and in an earlier test by 38 in VN."}, "notes": ["The spectrum is that of independent particles, without local fields or spin–orbit coupling. The free electrons' damping isn't calculated, but taken as 0.1 eV. The transitions between bands are smeared by 0.1 eV, and their lifetimes, which would smooth peaks and dips, are left out.", "A reflectance is a flat surface's at normal incidence, and the colour is that of its mirror reflection in daylight. They and ε are means over polarisations. The film is free-standing and has that mean ε, and the sunlight is AM1.5G. The sphere is far smaller than the wavelength, and a value for a range is a mean over photon energy.", "The lowest plasmon is taken as the first energy at which ε₁ rises through zero with an ε₂ under 2, or under 5 if that zero is sharp. The strongest peak of energy loss can lie far higher. Over 8 eV ε₁ often grazes zero, so the plasmon can be many eV wide, and another zero could have counted. Its energy hasn't been tested against measurement."], "structure": {"cell": {"a": 3.037, "b": 10.279, "c": 16.011}, "sites": [["Pd", "4c", 0, 0.1629, 0.25], ["Ti", "4a", 0, 0, 0], ["Ti", "4c", 0, 0.8599, 0.25], ["Ti", "8f", 0, 0.2785, 0.0777], ["Ti", "8f", 0, 0.4645, 0.6468], ["N", "8f", 0, 0.0932, 0.6203], ["N", "8f", 0, 0.3627, 0.5392]], "relaxed_in": "r²SCAN", "starting_structure": "a calculated one from the Alexandria database"}, "values": {"unscreened_plasma_energy_of_free_electrons_eV": 2.81, "least_unscreened_plasma_energy_over_polarisations_eV": 1.88, "polarisation_of_plasmon_and_onset": "along a", "lowest_plasmon_eV": 11.92, "interband_onset_eV": null, "reflectance_percent": {"450 nm": 50, "550 nm": 53, "633 nm": 57, "650 nm": 57}, "permittivity_at_633_nm": {"ε1": -3.9, "ε2": 17}, "interband_ε2": {"0.5 eV": 105, "0.75 eV": 57, "1 eV": 36, "1.25 eV": 30, "1.5 eV": 25, "2 eV": 17, "3 eV": 10, "5 eV": 8.2}, "plasmonic_quality_−ε1/ε2_at_633_nm": 0.22, "colour_CIELAB": {"L*": 78, "a*": 1, "b*": 3, "C*": 4}, "sunlight_absorbed_by_an_opaque_piece_percent": 40, "daylight_through_a_10_nm_film_percent": 28, "width_of_hyperbolic_range_eV": 0.0, "absorption_of_a_small_sphere_in_water_um2_per_um3": {"400 to 700 nm": 19, "700 to 1350 nm": 5.1}, "mean_interband_ε2_from_800_to_2500_nm": 45}, "ground_state": {"method": "r²SCAN", "program": "dft", "energy_above_hull_meV_per_atom": 29, "magnetic_order": "none"}, "notes_on_the_results": {"notes": ["The free electrons' plasma energy is 2.81 eV (3.5 along a, 2.7 along b and 1.9 along c). The plasmon is given for light polarised along a, where the crystal conducts best. That polarisation's ε₁ first rises through zero at 3.25 eV, but with an ε₂ of 9.8 that is too damped to count as a plasmon. The lowest zero that is sharp, or has little loss, is the plasmon at 11.92 eV.", "Up to 8 eV, the mean ε₂ of the transitions between bands has a local peak of 8.7 at 4.8 eV. For light polarised along a, the ε₂ of the transitions between bands is already over 1 at 0.3 eV, the lowest energy that is looked at, so no onset is given. A clear window, in which it stays under 1 just above the plasmon, is looked for only where the plasmon lies under 5 eV.", "At 633 nm, depending on the polarisation, it reflects 58% along a, 53% along b and 58% along c, a contrast of 5 points.", "Between 0.5 and 5 eV, a small sphere of it in water absorbs with its most prominent peak at 3.72 eV, where its cross-section for each volume is 48 μm² per μm³ and ε is −1.2 + 6.8i for the polarisation that absorbs most. The sphere's plasmon needs ε₁ near −3.5 and a small ε₂.", "From 0.3 eV, the lowest energy that is looked at, to 1.30 eV, ε₁ is negative for one polarisation and positive for another, and that is the widest of several such stretches. But to count as hyperbolic it has to be larger in size than ε₂ in both, and no such range is 0.05 eV wide. Within that stretch it comes nearest at 1.00 eV, where ε is −38 + 36i along a, −15 + 32i along b and 11 + 43i along c."]}, "run_times": {"this_property": ["r²SCAN single point with independent-particle optics (22 atoms, 300 k-points, 264 bands, k·p interpolation between the k-points): 2.6 min on 16 vCPUs (Intel Xeon)."]}}